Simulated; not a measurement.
{"formula": "MoPt3", "space_group": "I4/mmm", "property": "relaxed structure and formation energy", "method": {"name": "r²SCAN", "program": "our DFT code", "known_error": "On alloys and other crystals with few anions or none in our tests, it missed measured formation enthalpies by 0.05 eV per atom and volumes by 1.5% on average. Its competing phases and elements may have used any of our builds. Put on one zero, their energies agreed within 0.13 meV per atom in nine of ten, but about one magnetic run in fifty ended in another state."}, "notes": ["A learned potential took the relaxation's first steps, and DFT finished it. No distortion of lower symmetry was looked for, except any that an order of spins or orbitals brings, so the crystal may be unstable against one.", "The values with spin–orbit coupling rest on a further run, with no atom moved and the spins started along c. All the others leave it out. In our tests on six compounds, our DFT code and VASP differed by 0.01 eV per atom on average in the coupling's effect on the formation energy.", "The hull is built from a list of measured and predicted phases of these elements, in the same method. Most of those were relaxed by a learned potential and then loosely by DFT, which in a few left the potential's cell as it was.", "In our tests the cohesive energies of 22 transition metals missed by 0.4 eV per atom on average, and a compound carries its elements' errors in proportion.", "The states at the Fermi level are averaged over about 0.1 eV.", "A label such as Pt1 counts that element's sites, in the structure's order.", "The formation energy is relative to bcc Mo and fcc Pt."], "caution": "Some of these results are doubtful; see the notes after them.", "structure": {"cell": {"a": 3.891, "c": 8.02}, "sites": [["Mo", "2a", 0, 0, 0], ["Pt", "2b", 0, 0, 0.5], ["Pt", "4d", 0, 0.5, 0.25]], "relaxed_in": "r²SCAN", "before_relaxation": {"source": "a calculated one from the Alexandria database", "space_group": "I4/mmm", "cell": {"a": 3.913, "c": 8.103}, "sites": [["Mo", "2a", 0, 0, 0], ["Pt", "2b", 0, 0, 0.5], ["Pt", "4d", 0, 0.5, 0.25]]}}, "values": {"formation_energy_eV_per_atom": -0.285, "energy_above_hull_meV_per_atom": 34, "cohesive_energy_eV_per_atom": 5.95, "band_gap_eV": 0.0, "states_at_fermi_level_per_eV_per_atom": 0.66, "unenhanced_sommerfeld_coefficient_mJ_per_K2_per_mol_of_atoms": 1.56, "density_g_per_cm3": 18.63, "volume_Å3_per_atom": 15.18, "magnetic_order": "ferromagnetic", "kind_of_order_is_decided_in_this_method": true, "net_moment_μB_per_formula_unit": 0.5, "formation_energy_with_spin_orbit_eV_per_atom": -0.268, "band_gap_with_spin_orbit_eV": 0.0, "states_at_fermi_level_with_spin_orbit_per_eV_per_atom": 0.67, "dimensions_of_bonding": 3, "is_polar": false, "nearest_neighbours_Å": {"Mo–Pt": 2.75, "Pt–Pt": 2.75}, "neighbours": {"Mo": "12 Pt (4 at 2.75 and 8 at 2.79 Å) [cuboctahedron]", "Pt1": "4 Mo at 2.75 Å and 8 Pt at 2.79 Å [cuboctahedron]", "Pt2": "8 Pt (4 at 2.75 and 4 at 2.79 Å) and 4 Mo at 2.79 Å [cuboctahedron]"}, "shortest_distances_of_other_pairs_Å": {"Mo–Mo": 3.89}, "lowest_mixture_of_other_formulas": [{"formula": "MoPt4", "space_group": "I4/m", "share_of_atoms": 0.625, "formation_energy_eV_per_atom": -0.279, "structure_is_by_analogy": true}, {"formula": "MoPt2", "space_group": "Immm", "share_of_atoms": 0.375, "formation_energy_eV_per_atom": -0.387, "structure_is_from": "the Materials Project"}], "energy_above_that_mixture_meV_per_atom": 34}, "notes_on_the_results": {"notes": ["Another structure of this formula, one built by analogy with a form of MoNi₃, in space group Pmmn, lies 16 meV per atom below the crystal. That structure has a formation energy of −0.301 eV per atom and 15.2 Å³ per atom, and is listed with 8 atoms in its primitive cell. On its own mesh of k-points, that structure's gap is zero in r²SCAN.", "The relaxed crystal is itself among the listed phases, one built by analogy.", "DFT often gives a metal weak moments that the real one lacks, so this one's may not be real."]}, "run_times": {"relaxation_and_ground_state": ["The learned potential PET-MAD, first guess at the structure, which DFT may not use (4 atoms): 13 s on 4 vCPUs (AMD EPYC).", "Our DFT code, r²SCAN single point, 3 runs (4 atoms): from 6 s (600 k-points, light settings) to 13 s (600 k-points, spin-polarised, light settings) on 4 vCPUs (Intel Xeon), summing to 27 s.", "Our DFT code, r²SCAN relaxation, 2 runs (4 atoms, 600 k-points, 4 steps): 7 s and 19 s (spin-polarised) on 4 vCPUs (Intel Xeon).", "Our DFT code, r²SCAN relaxation, 2 runs (4 atoms, 3,456 k-points): 8 s (5 steps) and 10 s (spin-polarised, 4 steps) on 16 vCPUs (AMD EPYC).", "Our DFT code, r²SCAN single point, 3 runs (8 atoms, 300 k-points, spin-polarised, light settings): 93 s to 1.9 min each on 4 vCPUs (Intel Xeon), summing to 5.2 min.", "Our DFT code, r²SCAN single point with band energies (4 atoms, 3,456 k-points, bands at 301 k-points, spin-polarised): 8 s on 16 vCPUs (AMD EPYC).", "Our DFT code, r²SCAN single point with density of states (4 atoms, 3,087 k-points, spin-polarised): 22 s on 16 vCPUs (Intel Xeon).", "Our DFT code, r²SCAN+SOC single point with density of states (4 atoms, 3,087 k-points): 19 s on 16 vCPUs (AMD EPYC).", "Together these used 43 vCPU-minutes."]}}